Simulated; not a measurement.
{"material": "Cu(001) on CoO-ended PtCoO₂(01−11) (delafossite structure)", "family": "metal films on ceramics with which they would react", "design": {"metal": "Cu(001)", "substrate": "PtCoO2(01-11):CoO"}, "interface": "Cu(001) on CoO-ended PtCoO₂(01−11) (delafossite structure)", "metal_structure": "fcc", "model": "A clean film on a clean face, at 0 K. It is strained to a common cell with at least six of its atoms to a layer, and never to a smaller one or a multiple of that, even where the two lattices match, so it usually meets the face at many different sites. The work of adhesion is the work to part them, or twice the metal's surface energy if that is less. The contact angle follows from it by the Young–Dupré equation.", "method": "r²SCAN+rVV10 with PAW at 450 eV, in the DFT code. The learned potential PET-MAD searched for the face's reconstruction and the film's placing, and DFT relaxed the lowest that it found, with the ceramic's lower half held and the film's outer layers rigid. There is no dipole correction. Each material's crystal and surface energy, and an insulator's band edges, were calculated once beforehand, and aren't among this design's timed runs.", "check_against_measurements": {"summary": "This method failed its check. On 45 pairs that would react, changes in the work of adhesion were 1.3 J/m² from those of liquid drops, mostly read at second hand, where 0.45 was allowed and predicting none gives 0.94. Under half of the large changes had the right sign. The drops' works were divided by 0.78, for temperature. A real drop lies on the products of its reaction, while this film lies on the unreacted crystal. The angle was not scored, and the height and any barrier are unchecked.", "properties": {}}, "warnings": ["This face's ending names its highest atoms, or an ionic crystal's highest cation, which needn't make up its whole outer plane."], "caution": "Some of these results are doubtful; see the notes after them.", "work_of_adhesion_J_per_m2": 2.39, "work_to_part_J_per_m2": 2.39, "work_to_part_before_sides_relax_J_per_m2": 2.85, "work_to_part_by_PET_MAD_J_per_m2": 1.84, "given_back_as_sides_relax_J_per_m2": {"film": 0.29, "ceramic": 0.18}, "contact_angle_degrees": 80, "metal_surface_energy_J_per_m2": 2.02, "ceramic_surface_energy_mean_of_both_faces_J_per_m2": 2.37, "first_layer_above_highest_ceramic_atom_angstrom": 1.4, "first_layer_to_nearest_ceramic_atom": {"Cu–Co": {"least_angstrom": 2.26, "mean_angstrom": 2.85, "film_atoms": 16, "film_atoms_near_the_least": 5, "near_means_within_angstrom": 0.35}, "Cu–O": {"least_angstrom": 1.93, "mean_angstrom": 2.72, "film_atoms": 16, "film_atoms_near_the_least": 4, "near_means_within_angstrom": 0.35}, "Cu–Pt": {"least_angstrom": 2.5, "mean_angstrom": 3.15, "film_atoms": 16, "film_atoms_near_the_least": 8, "near_means_within_angstrom": 0.35}}, "in_the_top_angstrom_of_a_cell_of_the_bare_face": "2 Co, 3 O and 1 Pt", "area_angstrom2": 100.8, "film_principal_strains": [0.0207, -0.0263], "angle_as_laid_between_film_shortest_in_plane_bond_and_face_shortest_repeat_degrees": 27.0, "k_mesh": [5, 2, 1], "crystals": ["PtCoO₂ is indexed in R-3m, with a = 2.811 Å, c = 17.763 Å, as DFT relaxed it. It started from the Materials Project's entry mp-19210, which PET-MAD relaxed first."], "structure_relaxed_by_PET_MAD": {"cell_angstrom": [[0.439, 5.606, 0.0], [-17.765, 2.803, 0.0], [0.0, 0.0, 26.525]], "elements": ["Co", "Co", "O", "O", "Pt", "Pt", "O", "O", "Co", "Co", "O", "O", "Pt", "Pt", "O", "O", "Co", "Co", "O", "O", "Pt", "Pt", "O", "O", "Co", "Co", "O", "O", "Pt", "Pt", "O", "O", "Co", "Co", "O", "O", "Pt", "Pt", "O", "O", "Co", "Co", "O", "O", "Pt", "Pt", "O", "O", "Co", "Co", "O", "O", "Pt", "Pt", "O", "O", "Co", "Co", "O", "O", "Pt", "Pt", "O", "O", "Co", "Co", "O", "O", "Pt", "Pt", "O", "O", "Co", "Co", "O", "O", "Pt", "Pt", "O", "O", "Co", "Co", "O", "O", "Pt", "Pt", "O", "O", "Cu", "Cu", "Cu", "Cu", "Cu", "Cu", "Cu", "Cu", "Cu", "Cu", "Cu", "Cu", "Cu", "Cu", "Cu", "Cu", "Cu", "Cu", "Cu", "Cu", "Cu", "Cu", "Cu", "Cu", "Cu", "Cu", "Cu", "Cu", "Cu", "Cu", "Cu", "Cu", "Cu", "Cu", "Cu", "Cu", "Cu", "Cu", "Cu", "Cu", "Cu", "Cu", "Cu", "Cu", "Cu", "Cu", "Cu", "Cu", "Cu", "Cu", "Cu", "Cu", "Cu", "Cu", "Cu", "Cu", "Cu", "Cu", "Cu", "Cu", "Cu", "Cu", "Cu", "Cu"], "positions_angstrom": [[-8.119, 6.269, 14.098], [-8.625, 3.365, 14.119], [-3.615, 1.681, 13.99], [-3.406, 4.501, 13.97], [-5.601, 1.85, 13.724], [-5.382, 4.625, 13.634], [-7.563, 2.013, 13.393], [-7.384, 4.699, 13.432], [-2.217, 5.812, 13.376], [-2.455, 3.017, 13.383], [-15.074, 6.855, 13.417], [-15.299, 4.031, 13.435], [-17.052, 7.003, 13.053], [-17.285, 4.2, 13.081], [-1.482, 1.539, 12.713], [-1.256, 4.324, 12.71], [-14.399, 2.558, 12.681], [-14.174, 5.36, 12.705], [-9.053, 6.332, 12.425], [-9.304, 3.523, 12.363], [-11.035, 6.504, 12.221], [-11.261, 3.704, 12.17], [-13.004, 6.672, 11.975], [-13.23, 3.876, 11.974], [-8.33, 2.047, 11.709], [-8.116, 4.84, 11.731], [-2.961, 5.877, 11.62], [-3.188, 3.069, 11.606], [-4.939, 6.027, 11.312], [-5.162, 3.211, 11.3], [-6.927, 6.165, 11.077], [-7.151, 3.366, 11.063], [-2.232, 1.588, 10.955], [-2.013, 4.389, 10.955], [-15.108, 2.602, 10.898], [-14.89, 5.406, 10.901], [-17.078, 2.757, 10.586], [-16.858, 5.556, 10.587], [-0.85, 5.709, 10.281], [-1.072, 2.906, 10.28], [-13.722, 6.718, 10.18], [-13.945, 3.919, 10.18], [-9.06, 2.114, 9.997], [-8.838, 4.925, 10.005], [-11.038, 2.275, 9.75], [-10.818, 5.078, 9.75], [-13.007, 2.43, 9.48], [-12.787, 5.232, 9.48], [-7.674, 6.242, 9.348], [-7.894, 3.439, 9.348], [-3.0, 1.645, 9.217], [-2.78, 4.448, 9.217], [-4.97, 1.8, 8.974], [-4.75, 4.602, 8.974], [-6.936, 1.954, 8.698], [-6.716, 4.756, 8.698], [-1.615, 5.766, 8.533], [-1.835, 2.964, 8.533], [-14.471, 6.774, 8.41], [-14.691, 3.971, 8.41], [-16.448, 6.929, 8.209], [-16.667, 4.126, 8.209], [-0.876, 1.478, 7.899], [-0.656, 4.281, 7.899], [-13.736, 2.486, 7.626], [-13.516, 5.288, 7.626], [-8.399, 6.299, 7.599], [-8.619, 3.496, 7.599], [-10.42, 6.457, 7.448], [-10.639, 3.654, 7.448], [-12.31, 6.604, 7.067], [-12.529, 3.801, 7.067], [-7.585, 2.005, 6.96], [-7.365, 4.808, 6.96], [-2.328, 5.822, 6.787], [-2.547, 3.019, 6.787], [-4.332, 5.98, 6.63], [-4.552, 3.178, 6.63], [-6.264, 6.132, 6.308], [-6.484, 3.329, 6.308], [-1.513, 1.528, 6.148], [-1.293, 4.331, 6.148], [-14.582, 2.552, 6.06], [-14.363, 5.354, 6.06], [-16.44, 2.698, 5.924], [-16.221, 5.501, 5.924], [-0.187, 5.654, 5.5], [-0.406, 2.851, 5.5], [-18.959, 10.58, 15.643], [-17.871, 8.388, 15.318], [-16.761, 11.598, 15.441], [-22.387, 11.873, 15.838], [-21.36, 9.601, 15.821], [-19.805, 12.915, 15.679], [-24.662, 10.861, 15.89], [-23.313, 14.215, 15.778], [-28.105, 12.215, 15.439], [-27.158, 10.001, 15.746], [-25.712, 13.205, 15.945], [-30.819, 13.285, 15.379], [-30.228, 10.896, 15.439], [-28.684, 14.445, 14.75], [-33.267, 12.258, 15.393], [-32.102, 15.41, 15.375], [-18.224, 12.306, 17.383], [-17.273, 9.993, 17.343], [-16.363, 7.736, 17.276], [-21.57, 13.543, 17.47], [-20.589, 11.282, 17.46], [-19.615, 8.965, 17.419], [-23.962, 12.545, 17.523], [-22.98, 10.218, 17.539], [-27.435, 13.812, 17.393], [-26.392, 11.511, 17.486], [-25.398, 9.228, 17.518], [-30.507, 14.936, 17.302], [-29.614, 12.687, 17.398], [-28.738, 10.467, 17.433], [-32.772, 13.873, 17.306], [-31.854, 11.593, 17.298], [-19.037, 10.676, 19.244], [-18.091, 8.399, 19.244], [-16.706, 11.727, 19.244], [-22.313, 11.902, 19.244], [-21.367, 9.625, 19.244], [-19.982, 12.953, 19.244], [-24.643, 10.851, 19.244], [-23.258, 14.18, 19.244], [-27.919, 12.078, 19.244], [-26.974, 9.8, 19.244], [-25.589, 13.128, 19.244], [-31.195, 13.304, 19.244], [-30.25, 11.026, 19.244], [-28.865, 14.355, 19.244], [-33.526, 12.253, 19.244], [-32.141, 15.581, 19.244], [-18.344, 12.34, 21.024], [-17.399, 10.063, 21.024], [-16.453, 7.786, 21.024], [-21.62, 13.566, 21.024], [-20.675, 11.289, 21.024], [-19.729, 9.012, 21.024], [-23.951, 12.516, 21.024], [-23.005, 10.238, 21.024], [-27.227, 13.742, 21.024], [-26.281, 11.464, 21.024], [-25.336, 9.187, 21.024], [-30.503, 14.968, 21.024], [-29.557, 12.691, 21.024], [-28.612, 10.413, 21.024], [-32.833, 13.917, 21.024], [-31.888, 11.64, 21.024]]}, "structure_relaxed_by_DFT": {"cell_angstrom": [[0.439, 5.606, 0.0], [-17.765, 2.803, 0.0], [0.0, 0.0, 26.525]], "elements": ["Co", "Co", "O", "O", "Pt", "Pt", "O", "O", "Co", "Co", "O", "O", "Pt", "Pt", "O", "O", "Co", "Co", "O", "O", "Pt", "Pt", "O", "O", "Co", "Co", "O", "O", "Pt", "Pt", "O", "O", "Co", "Co", "O", "O", "Pt", "Pt", "O", "O", "Co", "Co", "O", "O", "Pt", "Pt", "O", "O", "Co", "Co", "O", "O", "Pt", "Pt", "O", "O", "Co", "Co", "O", "O", "Pt", "Pt", "O", "O", "Co", "Co", "O", "O", "Pt", "Pt", "O", "O", "Co", "Co", "O", "O", "Pt", "Pt", "O", "O", "Co", "Co", "O", "O", "Pt", "Pt", "O", "O", "Cu", "Cu", "Cu", "Cu", "Cu", "Cu", "Cu", "Cu", "Cu", "Cu", "Cu", "Cu", "Cu", "Cu", "Cu", "Cu", "Cu", "Cu", "Cu", "Cu", "Cu", "Cu", "Cu", "Cu", "Cu", "Cu", "Cu", "Cu", "Cu", "Cu", "Cu", "Cu", "Cu", "Cu", "Cu", "Cu", "Cu", "Cu", "Cu", "Cu", "Cu", "Cu", "Cu", "Cu", "Cu", "Cu", "Cu", "Cu", "Cu", "Cu", "Cu", "Cu", "Cu", "Cu", "Cu", "Cu", "Cu", "Cu", "Cu", "Cu", "Cu", "Cu", "Cu", "Cu"], "positions_angstrom": [[-8.124, 6.252, 14.095], [-8.613, 3.37, 14.114], [-3.624, 1.702, 13.955], [-3.405, 4.518, 13.952], [-5.602, 1.855, 13.657], [-5.379, 4.627, 13.59], [-7.572, 1.997, 13.378], [-7.373, 4.698, 13.408], [-2.209, 5.831, 13.37], [-2.444, 3.035, 13.374], [-15.085, 6.854, 13.385], [-15.313, 4.031, 13.408], [-17.056, 7.008, 13.004], [-17.286, 4.203, 13.023], [-1.49, 1.552, 12.692], [-1.266, 4.342, 12.689], [-14.383, 2.555, 12.694], [-14.158, 5.358, 12.713], [-9.06, 6.324, 12.422], [-9.308, 3.518, 12.36], [-11.041, 6.499, 12.227], [-11.263, 3.697, 12.174], [-13.006, 6.671, 11.971], [-13.23, 3.874, 11.971], [-8.342, 2.043, 11.706], [-8.123, 4.835, 11.726], [-2.97, 5.881, 11.602], [-3.196, 3.076, 11.591], [-4.942, 6.028, 11.316], [-5.164, 3.209, 11.303], [-6.927, 6.162, 11.075], [-7.15, 3.36, 11.063], [-2.234, 1.594, 10.952], [-2.015, 4.395, 10.952], [-15.109, 2.601, 10.894], [-14.893, 5.404, 10.894], [-17.072, 2.758, 10.597], [-16.853, 5.558, 10.599], [-0.844, 5.713, 10.285], [-1.066, 2.91, 10.284], [-13.724, 6.718, 10.182], [-13.946, 3.919, 10.184], [-9.072, 2.115, 9.993], [-8.849, 4.925, 10.001], [-11.038, 2.275, 9.75], [-10.818, 5.078, 9.75], [-13.007, 2.43, 9.48], [-12.787, 5.232, 9.48], [-7.674, 6.242, 9.348], [-7.894, 3.439, 9.348], [-3.0, 1.645, 9.217], [-2.78, 4.448, 9.217], [-4.97, 1.8, 8.974], [-4.75, 4.602, 8.974], [-6.936, 1.954, 8.698], [-6.716, 4.756, 8.698], [-1.615, 5.766, 8.533], [-1.835, 2.964, 8.533], [-14.471, 6.774, 8.41], [-14.691, 3.971, 8.41], [-16.448, 6.929, 8.209], [-16.667, 4.126, 8.209], [-0.876, 1.478, 7.899], [-0.656, 4.281, 7.899], [-13.736, 2.486, 7.626], [-13.516, 5.288, 7.626], [-8.399, 6.299, 7.599], [-8.619, 3.496, 7.599], [-10.42, 6.457, 7.448], [-10.639, 3.654, 7.448], [-12.31, 6.604, 7.067], [-12.529, 3.801, 7.067], [-7.585, 2.005, 6.96], [-7.365, 4.808, 6.96], [-2.328, 5.822, 6.787], [-2.547, 3.019, 6.787], [-4.332, 5.98, 6.63], [-4.552, 3.178, 6.63], [-6.264, 6.132, 6.308], [-6.484, 3.329, 6.308], [-1.513, 1.528, 6.148], [-1.293, 4.331, 6.148], [-14.582, 2.552, 6.06], [-14.363, 5.354, 6.06], [-16.44, 2.698, 5.924], [-16.221, 5.501, 5.924], [-0.187, 5.654, 5.5], [-0.406, 2.851, 5.5], [-18.999, 10.562, 15.6], [-17.857, 8.407, 15.256], [-16.805, 11.594, 15.372], [-22.361, 11.861, 15.765], [-21.364, 9.569, 15.766], [-19.776, 12.909, 15.643], [-24.641, 10.861, 15.837], [-23.316, 14.213, 15.717], [-28.115, 12.196, 15.334], [-27.122, 10.018, 15.724], [-25.713, 13.204, 15.907], [-30.836, 13.323, 15.333], [-30.293, 10.944, 15.386], [-28.676, 14.486, 14.816], [-33.263, 12.279, 15.346], [-32.141, 15.425, 15.339], [-18.224, 12.296, 17.328], [-17.281, 9.993, 17.269], [-16.375, 7.741, 17.208], [-21.577, 13.536, 17.402], [-20.604, 11.279, 17.397], [-19.622, 8.961, 17.36], [-23.953, 12.542, 17.451], [-22.975, 10.214, 17.466], [-27.44, 13.815, 17.32], [-26.391, 11.515, 17.425], [-25.386, 9.228, 17.452], [-30.508, 14.941, 17.238], [-29.608, 12.685, 17.316], [-28.752, 10.462, 17.348], [-32.789, 13.885, 17.241], [-31.867, 11.604, 17.251], [-19.036, 10.673, 19.157], [-18.091, 8.396, 19.157], [-16.706, 11.724, 19.157], [-22.312, 11.899, 19.157], [-21.367, 9.622, 19.157], [-19.982, 12.95, 19.157], [-24.643, 10.848, 19.157], [-23.258, 14.176, 19.157], [-27.919, 12.074, 19.157], [-26.973, 9.797, 19.157], [-25.588, 13.125, 19.157], [-31.194, 13.301, 19.157], [-30.249, 11.023, 19.157], [-28.864, 14.352, 19.157], [-33.525, 12.25, 19.157], [-32.14, 15.578, 19.157], [-18.344, 12.337, 20.938], [-17.398, 10.06, 20.938], [-16.453, 7.783, 20.938], [-21.62, 13.563, 20.938], [-20.674, 11.286, 20.938], [-19.729, 9.009, 20.938], [-23.95, 12.512, 20.938], [-23.005, 10.235, 20.938], [-27.226, 13.739, 20.938], [-26.281, 11.461, 20.938], [-25.335, 9.184, 20.938], [-30.502, 14.965, 20.938], [-29.556, 12.688, 20.938], [-28.611, 10.41, 20.938], [-32.832, 13.914, 20.938], [-31.887, 11.636, 20.938]]}, "notes_on_the_results": {"known_limit": "There is no Hubbard U, and no spin unless the metal is a magnet, so the oxide's metal ions at the cut face may be poorly described. ", "warnings": ["By PET-MAD's energies of known phases, these two would react, by 0.10 eV an atom. This is their contact before any new phase has grown."]}, "run_times": ["search of a film's placings with PET-MAD (152 atoms): 147 s on 16 vCPUs (AMD EPYC).", "r²SCAN+rVV10 relaxation of a slab, 5 runs (64 to 152 atoms): 68 to 1,440 s each on 16 vCPUs (AMD EPYC, Intel Xeon)."]}